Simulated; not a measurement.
{"formula": "Sr5Ca6La", "space_group": "Immm", "property": "Bader charges", "method": {"name": "r²SCAN, with Bader's analysis of the density", "program": "our DFT code", "known_error": "In our tests on over 100 crystals, our DFT code's and VASP's mean charges of an element differed by 0.01 e in the median, and by about 0.3 e at most, in perchlorates, where our DFT code's match a calculation with all the electrons."}, "notes": ["Sites are numbered by element in the order of the structure's list, and are given only where an element's atoms differ by 0.05 e or more.", "A Bader charge is not an oxidation state: in a salt it's usually smaller, and in an alloy it also counts how the atoms share the space.", "Our own script averages the atoms' charges, and gives any maximum of the density on a bond between two like atoms of a non-metal or metalloid to those atoms.", "Electrons between the atoms, as in an electride, count as an atom's unless the density has a maximum there.", "The remaining notes are on the crystal's structure and ground state.", "r²SCAN can give a metal moments that are too large, or that the real one lacks, and can choose the wrong order."], "caution": "The crystal's structure or ground state is in some doubt; see the notes after the results.", "values": {"mean_charges_e": {"Sr": 0.78, "Ca": -0.22, "La": -2.59}, "charges_of_unlike_sites_e": {"Sr1": 0.89, "Sr2": 0.83, "Sr3": 0.68, "Ca1": 0.23, "Ca2": -0.45}, "mean_basin_volumes_Å3": {"Sr": 35.5, "Ca": 50.2, "La": 97.4}}, "structure": {"cell": {"a": 6.413, "b": 9.272, "c": 19.377}, "sites": [["Sr", "2a", 0, 0, 0], ["Sr", "4i", 0, 0, 0.3308], ["Sr", "4j", 0.5, 0, 0.1653], ["Ca", "4h", 0, 0.2316, 0.5], ["Ca", "8l", 0, 0.2617, 0.1613], ["La", "2d", 0.5, 0, 0.5]], "relaxed_in": "r²SCAN", "starting_structure": "a calculated one from the Alexandria database"}, "ground_state": {"method": "r²SCAN", "program": "our DFT code", "energy_above_hull_meV_per_atom": 43, "magnetic_order": "antiferromagnetic"}, "notes_on_the_results": {"notes": ["The remaining notes are on the crystal's structure and ground state.", "The crystal's relaxation moved far from the starting structure.", "In its magnetic order, a distortion strains the crystal by up to 0.8% and shifts atoms by up to 0.06 Å, which is averaged out in the structure that is given."]}, "run_times": {"this_property": ["Our DFT code, r²SCAN single point with Bader charges (24 atoms, 120 k-points, spin-polarised): 5.8 min on 16 vCPUs (AMD EPYC)."]}}